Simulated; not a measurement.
{"formula": "RhAs3", "space_group": "Im-3", "property": "orbital make-up of the electronic states", "method": {"name": "r²SCAN, with Löwdin's projections of the states", "program": "our DFT code", "known_error": "In our tests on 61 crystals, our DFT code and VASP agreed within 0.05 eV on a centre and 1 point on a share nine times in ten, but another choice of orbitals often changes a share by 10 to 60% of itself, and typically moves a centre by 0.1 eV, or by 0.3 for an early metal's d and 0.7 for a metal's p."}, "notes": ["Our DFT code projects the states on free atoms' orbitals, made orthogonal by Löwdin's method, and our own script averages over energy, so counts and shares are approximate.", "A shell's centre is the mean energy of the middle 80% of its filled states, over all its element's atoms, and its marks are the means around their 10% and 90% points. Its count includes its share of the bonds, so a formally empty shell has one too.", "Energies are from the Fermi level, and states are counted down to −12 eV, or −17 for As 4s and As 4p. A shell may have gaps between its marks, so its centre is a mean and needn't be a level. Weight in a distant band can pull a mark far out, and the centre too.", "Densities of states are of both spins, and are converged to about 5%, except beside narrow peaks and in dips. Those at the Fermi level are averaged over about 0.1 eV, so beside a steep edge they take in its tail.", "The rest of the states lies in shells that aren't named, such as most elements' outer s, or in no orbital, as between the atoms. Most metals' empty p shells aren't projected on, so their neighbours' counts and shares take in part of that weight."], "caution": "Some of these results are doubtful; see the notes after them.", "structure": {"cell": {"a": 8.499}, "sites": [["Rh", "8c", 0.25, 0.25, 0.25], ["As", "24g", 0, 0.1457, 0.3485]], "relaxed_in": "r²SCAN", "starting_structure": "a measured one from the Crystallography Open Database"}, "values": {"filled_shells": {"Rh 4d": {"electrons_per_atom": 8.1, "centre_eV": -3.94, "lower_mark_eV": -6.1, "upper_mark_eV": -2.4}, "As 4s": {"electrons_per_atom": 1.7, "centre_eV": -11.94, "lower_mark_eV": -14.5, "upper_mark_eV": -7.1}, "As 4p": {"electrons_per_atom": 3.3, "centre_eV": -4.39, "lower_mark_eV": -8.8, "upper_mark_eV": -1.9}}, "states_at_the_fermi_level_per_eV_per_atom": 0.007, "mean_states_per_eV_per_atom_in_ranges_from_the_fermi_level": {"−1.5 to 0 eV": 0.076, "−0.3 to 0 eV": 0.002, "0 to 0.3 eV": 0.28, "0 to 1.5 eV": 0.48}, "shares_at_the_fermi_level_percent": {"Rh 4d": 41, "As 4p": 33, "As 4s": 20, "the rest": 6}, "states_at_the_fermi_level_per_eV_per_atom_of_its_element": {"Rh 4d": 0.011, "As 4s": 0.002, "As 4p": 0.003}}, "ground_state": {"method": "r²SCAN", "program": "our DFT code", "energy_above_hull_meV_per_atom": 0, "magnetic_order": "none"}, "notes_on_the_results": {"notes": ["Averaged over about 0.1 eV, the curve that gives the ranges' means has 0.065 at its own Fermi level, so the figures at the Fermi level depend much on how the states are smeared and sampled.", "Within 1.5 eV of the Fermi level the density of states, per eV and atom and averaged over about 0.1 eV, is highest (0.82) at +0.70 eV. It stays above half of that from +0.28 to +1.23 eV. Within 1.5 eV of the Fermi level it is lowest (0.003) at −0.15 eV.", "The remaining notes are on the crystal's structure and ground state.", "The ground state's bands, in r²SCAN, touch or overlap only slightly, and that functional can close a real gap."]}, "run_times": {"this_property": ["Our DFT code, r²SCAN single point with density of states (16 atoms, 6×6×6 k-mesh, 11×11×11 k-mesh for the density of states): 19 s on 16 vCPUs (AMD EPYC)."]}}